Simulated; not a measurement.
{"material": "amorphous SiO₂/largely crystalline HfO₂ with an oxide layer of 75% Pm and 25% Ce", "family": "dipole layers between amorphous silica and largely crystalline hafnia", "design": {"dopant": "Ce", "codopant": "Pm", "share": 75}, "added_cations_1e14_per_cm2": {"Ce": 1.81, "Pm": 5.44}, "method": "Learned potentials made this structure. NEP89 quenched the two films, and PET-MAD relaxed them, and then, with every mass set to 25 u, melted the middle of the stack at 5000 K, held it at 3200 K for 4.5 ps, cooled it to 1400 K in 9 ps and then to 100 K, and relaxed it. r²SCAN in our DFT code at 500 eV (PAW, Γ point, dipole correction) then relaxed it for up to 12 steps, towards 0.12 eV/Å. Atoms tagged 0 stayed where the potentials put them, and those tagged 2 moved as one body. The undoped stacks' and crystalline oxides' values were calculated beforehand in our DFT code, with the same PAW files. A threshold shift is the vacuum step of a blank, which is the same stack with a layer of HfO₂, less this stack's. The learned potential is poor for open 4f shells, so it melted La in place of Pm, and only the DFT relaxation tells the two apart. There Pm is trivalent, with its 4f electrons held in the core, so their levels are left out of the gap.", "check_against_measurements": "This method missed its check: for six elements, differences between mean shifts were 0.32 V off, where 0.25 was allowed and predicting no change gives 0.44. That supports a large change's direction, and not its size. The other quantities are unchecked. No measured shift was compared for Ce. No measured shift was compared for Pm.", "limits": "There is no silicon channel, gate metal or fixed charge, and the layer was put at the interface by hand. The potentials have no explicit long-range electrostatics. PET-MAD's energies favour large dipoles more than r²SCAN's do, so it probably exaggerates differences between layers. The slab's free faces can set its gap. The melt's height is fixed by an assumed volume for each oxide, which the added thickness mostly repeats.", "note": "This is one small glass. Its step scatters from glass to glass by 0.6 to 1.2 V, depending on the layer, so only the mean of many is a prediction. A state's shares are as our DFT code divides it among the atoms, and another division would give other shares.", "caution": "Some of these results are doubtful; see the notes after them.", "zero_of_the_shifts": "The blank only adds HfO₂ to HfO₂, which should shift nothing, yet its vacuum step lies 0.26 ± 0.05 V from that of the stack with no layer, for an unknown cause. So the zero of these shifts is unsure by about that much, and those from the blank were mostly more negative than the measured ones.", "threshold_shift_of_all_cells_V": {"mean": -0.546, "standard_error": 0.064, "cells": 127, "mean_from_the_stack_with_no_layer": -0.279}, "r2SCAN": {"vacuum_step_hafnia_less_silica_eV": -0.069, "slab_gap_eV": 1.061, "highest_filled_state_shares": {"O": 0.95, "Si": 0.0, "Hf": 0.05, "Pm": 0.0, "Ce": 0.0}, "lowest_empty_state_shares": {"O": 0.04, "Si": 0.0, "Hf": 0.0, "Pm": 0.0, "Ce": 0.96}, "threshold_shift_V": -1.557, "largest_force_left_eV_per_angstrom": 0.101, "dopants": {"Ce": {"effective_coordination_number": 5.34, "oxygen_bond_angstrom": 2.273, "share_of_its_oxygens_on_Si": 0.31, "share_of_its_oxygens_on_Hf": 0.85}, "Pm": {"effective_coordination_number": 5.53, "oxygen_bond_angstrom": 2.355, "share_of_its_oxygens_on_Si": 0.36, "share_of_its_oxygens_on_Hf": 0.75}}, "Si_O_Si_bridges": 42, "oxygens_on_one_Si": 12, "O_O_bonds": 0}, "structure_from_the_learned_potentials": {"cell_angstrom": [10.5, 10.5, 30.0], "elements": "O Si O O O O O O O O O O O Si Si Si O O Si Si O O O O Si Si O Si Si O Si O Si O O O O Si O Si Si O O O Si O O O O O Si O O O O O O O Si O Si O Si O O Si Si Si Si O O O O Hf O O O Hf O O O Hf O O Hf O O Hf Hf O O Hf O O O O Hf O O O O Hf Hf O Hf O Hf Hf O Hf O O O Hf O O Hf O O Hf O O O Hf Hf O Hf O O O O Hf Hf O O Hf O O O O O Hf O O Pm Pm O O Pm Ce O O O O O O O Pm Ce O Pm O O O Pm", "tags": "100110001110111100110010000011100110110001111101011010011110000111001100121121222111221122211111122121222221211212221121221121112212211221112221111111111111111111111", "positions_angstrom": [[2.597, 8.255, 13.161], [8.002, 7.991, 6.344], [7.133, 3.147, 7.715], [6.414, 4.617, 10.669], [2.471, 6.546, 11.19], [8.863, 3.274, 5.807], [6.727, 7.056, 5.957], [1.797, 2.548, 8.794], [7.167, 3.618, 15.088], [4.997, 6.696, 10.082], [3.872, 4.428, 10.676], [3.029, 1.208, 6.88], [8.511, 10.022, 14.428], [2.34, 8.127, 11.564], [10.261, 2.385, 15.132], [5.17, 4.12, 11.654], [7.755, 9.486, 5.682], [6.931, 1.698, 5.458], [6.257, 1.32, 11.34], [1.995, 1.667, 11.667], [6.109, 5.636, 8.09], [7.339, 0.576, 7.818], [9.487, 4.72, 13.832], [2.779, 5.827, 8.696], [5.842, 5.8, 6.503], [6.678, 1.872, 8.585], [9.803, 2.257, 8.263], [6.895, 0.259, 6.26], [3.987, 10.217, 10.059], [10.396, 1.03, 15.974], [8.552, 4.499, 15.126], [10.271, 7.116, 8.475], [10.006, 3.238, 6.944], [0.867, 8.708, 11.345], [7.213, 0.888, 12.546], [5.298, 10.439, 6.262], [5.067, 4.791, 13.08], [8.627, 0.6, 13.262], [10.113, 4.796, 7.39], [2.876, 5.554, 7.096], [8.895, 7.682, 9.133], [7.15, 1.894, 10.112], [9.656, 10.488, 12.122], [3.442, 8.863, 10.713], [3.308, 7.539, 14.446], [8.092, 5.953, 15.745], [8.03, 8.326, 7.928], [5.276, 2.487, 11.856], [1.516, 6.285, 6.511], [0.603, 2.27, 10.94], [10.237, 9.752, 10.81], [4.183, 9.732, 8.427], [5.501, 1.039, 15.2], [0.881, 2.665, 6.295], [4.234, 6.1, 6.372], [9.088, 8.802, 10.246], [2.961, 0.919, 10.511], [5.408, 0.057, 10.774], [3.562, 5.897, 10.106], [3.01, 3.944, 6.902], [10.464, 6.344, 7.051], [6.355, 4.455, 5.688], [4.367, 0.51, 7.465], [9.46, 3.47, 16.103], [0.26, 0.205, 9.595], [6.398, 5.902, 9.662], [2.219, 2.569, 7.214], [7.271, 3.165, 6.102], [0.436, 1.83, 9.372], [7.862, 6.596, 9.81], [9.401, 7.14, 6.045], [5.075, 1.674, 8.368], [9.522, 1.791, 18.566], [9.252, 10.087, 24.114], [10.281, 7.762, 14.524], [7.551, 0.851, 16.934], [5.752, 8.624, 22.721], [9.556, 6.13, 20.436], [2.252, 0.846, 22.534], [2.252, 3.372, 22.722], [7.502, 0.881, 24.49], [2.3, 6.353, 16.827], [6.156, 4.142, 17.659], [2.625, 7.732, 18.322], [7.501, 7.505, 23.01], [4.0, 6.131, 24.482], [8.095, 8.798, 17.074], [9.331, 0.079, 17.41], [2.252, 10.089, 24.115], [4.003, 8.939, 24.542], [9.25, 0.841, 22.531], [2.328, 9.634, 17.294], [8.708, 4.54, 19.341], [0.507, 4.699, 20.3], [7.391, 1.922, 20.78], [7.733, 7.167, 20.785], [3.879, 3.694, 18.055], [4.002, 0.881, 24.486], [2.252, 8.622, 22.723], [2.805, 5.98, 14.617], [5.752, 6.098, 22.529], [9.168, 1.094, 20.419], [4.002, 2.256, 23.015], [9.252, 3.367, 22.726], [5.752, 4.84, 24.111], [7.499, 3.691, 24.541], [4.0, 7.507, 23.012], [9.53, 7.312, 16.423], [7.501, 8.939, 24.537], [4.565, 8.544, 19.219], [1.38, 10.482, 18.794], [0.503, 3.688, 24.541], [4.333, 3.19, 16.063], [5.753, 10.09, 24.114], [9.253, 8.618, 22.723], [0.499, 6.129, 24.491], [6.268, 2.375, 16.619], [9.026, 9.907, 19.409], [9.255, 6.091, 22.53], [2.274, 1.145, 20.19], [2.246, 6.095, 22.532], [4.002, 3.69, 24.54], [9.289, 7.066, 18.576], [7.716, 8.314, 19.103], [0.501, 7.502, 23.016], [4.11, 7.507, 20.842], [5.503, 1.029, 20.224], [0.36, 5.883, 16.563], [0.502, 8.938, 24.542], [7.501, 6.132, 24.482], [0.212, 9.07, 16.754], [2.251, 4.839, 24.114], [7.501, 2.254, 23.016], [0.453, 1.91, 20.869], [2.349, 2.46, 18.702], [0.502, 2.253, 23.015], [5.752, 3.373, 22.72], [0.509, 7.35, 20.922], [3.98, 2.123, 20.939], [6.064, 7.292, 18.556], [5.754, 0.847, 22.533], [9.252, 4.838, 24.114], [0.5, 0.879, 24.486], [3.815, 10.271, 20.032], [5.518, 5.37, 15.316], [3.425, 1.827, 14.433], [2.542, 2.977, 12.437], [5.232, 1.9, 18.433], [6.228, 9.553, 15.736], [0.637, 9.593, 14.422], [1.186, 3.049, 14.785], [2.039, 4.816, 18.121], [6.283, 9.686, 19.694], [4.35, 9.52, 17.369], [9.399, 1.944, 13.796], [4.879, 7.741, 14.595], [1.79, 0.557, 12.828], [1.169, 4.76, 13.245], [0.069, 3.742, 18.477], [4.098, 5.635, 17.051], [6.406, 5.135, 19.785], [2.307, 0.183, 15.581], [2.428, 8.156, 15.677], [4.284, 4.591, 19.765], [2.453, 6.001, 20.253]]}, "structure_after_r2SCAN": {"cell_angstrom": [10.5, 10.5, 30.0], "elements": "O Si O O O O O O O O O O O Si Si Si O O Si Si O O O O Si Si O Si Si O Si O Si O O O O Si O Si Si O O O Si O O O O O Si O O O O O O O Si O Si O Si O O Si Si Si Si O O O O Hf O O O Hf O O O Hf O O Hf O O Hf Hf O O Hf O O O O Hf O O O O Hf Hf O Hf O Hf Hf O Hf O O O Hf O O Hf O O Hf O O O Hf Hf O Hf O O O O Hf Hf O O Hf O O O O O Hf O O Pm Pm O O Pm Ce O O O O O O O Pm Ce O Pm O O O Pm", "tags": "100110001110111100110010000011100110110001111101011010011110000111001100121121222111221122211111122121222221211212221121221121112212211221112221111111111111111111111", "positions_angstrom": [[2.812, 8.206, 13.082], [8.002, 7.991, 6.344], [7.133, 3.147, 7.715], [6.484, 4.534, 10.597], [2.529, 6.458, 11.186], [8.863, 3.274, 5.807], [6.727, 7.056, 5.957], [1.797, 2.548, 8.794], [7.279, 3.483, 14.901], [5.026, 6.625, 10.109], [3.954, 4.326, 10.606], [3.029, 1.208, 6.88], [8.608, 9.973, 14.442], [2.443, 8.05, 11.514], [10.414, 2.287, 15.063], [5.254, 4.051, 11.608], [7.755, 9.486, 5.682], [6.931, 1.698, 5.458], [6.338, 1.256, 11.34], [2.07, 1.678, 11.646], [6.109, 5.636, 8.09], [7.339, 0.576, 7.818], [9.612, 4.55, 13.689], [2.779, 5.827, 8.696], [5.842, 5.8, 6.503], [6.678, 1.872, 8.585], [9.803, 2.257, 8.263], [6.895, 0.259, 6.26], [4.029, 10.192, 10.057], [10.586, 0.914, 15.865], [8.673, 4.342, 14.974], [10.271, 7.116, 8.475], [10.006, 3.238, 6.944], [0.981, 8.657, 11.286], [7.352, 0.788, 12.479], [5.298, 10.439, 6.262], [5.22, 4.785, 12.997], [8.745, 0.514, 13.243], [10.113, 4.796, 7.39], [2.876, 5.554, 7.096], [8.895, 7.682, 9.133], [7.184, 1.862, 10.094], [9.799, 10.383, 12.138], [3.515, 8.8, 10.643], [3.546, 7.44, 14.334], [8.215, 5.809, 15.564], [8.03, 8.326, 7.928], [5.362, 2.423, 11.874], [1.516, 6.285, 6.511], [0.65, 2.212, 10.939], [10.328, 9.692, 10.788], [4.183, 9.732, 8.427], [5.563, 0.886, 14.994], [0.881, 2.665, 6.295], [4.234, 6.1, 6.372], [9.137, 8.777, 10.253], [3.013, 0.905, 10.477], [5.458, 0.01, 10.775], [3.601, 5.807, 10.097], [3.01, 3.944, 6.902], [10.464, 6.344, 7.051], [6.355, 4.455, 5.688], [4.367, 0.51, 7.465], [9.568, 3.352, 16.0], [0.287, 0.172, 9.563], [6.428, 5.86, 9.661], [2.219, 2.569, 7.214], [7.271, 3.165, 6.102], [0.447, 1.804, 9.372], [7.875, 6.585, 9.8], [9.401, 7.14, 6.045], [5.075, 1.674, 8.368], [9.685, 1.518, 18.359], [9.568, 9.867, 23.864], [10.422, 7.745, 14.24], [7.595, 0.674, 16.775], [6.067, 8.403, 22.471], [9.83, 5.931, 20.199], [2.567, 0.626, 22.284], [2.568, 3.151, 22.473], [7.818, 0.66, 24.24], [2.503, 6.193, 16.669], [6.321, 4.003, 17.459], [2.829, 7.556, 18.18], [7.816, 7.285, 22.761], [4.316, 5.911, 24.232], [8.223, 8.568, 16.79], [9.382, -0.108, 17.115], [2.568, 9.868, 23.866], [4.319, 8.719, 24.292], [9.566, 0.62, 22.282], [2.518, 9.452, 17.154], [8.953, 4.303, 19.258], [0.81, 4.512, 20.205], [7.727, 1.605, 20.533], [8.008, 6.932, 20.512], [4.084, 3.577, 17.912], [4.318, 0.661, 24.236], [2.568, 8.401, 22.474], [3.101, 5.874, 14.471], [6.068, 5.877, 22.279], [9.472, 0.733, 20.192], [4.317, 2.036, 22.765], [9.567, 3.146, 22.476], [6.068, 4.62, 23.861], [7.814, 3.47, 24.291], [4.316, 7.287, 22.763], [9.74, 7.125, 16.148], [7.816, 8.719, 24.288], [4.817, 8.346, 19.02], [1.688, 10.264, 18.719], [0.819, 3.468, 24.291], [4.474, 3.11, 15.866], [6.068, 9.869, 23.864], [9.569, 8.398, 22.473], [0.815, 5.909, 24.241], [6.369, 2.22, 16.383], [9.28, 9.611, 19.097], [9.571, 5.87, 22.28], [2.604, 0.932, 20.051], [2.562, 5.875, 22.282], [4.318, 3.47, 24.291], [9.56, 6.802, 18.254], [7.96, 8.059, 18.814], [0.817, 7.281, 22.766], [4.382, 7.279, 20.61], [5.821, 0.826, 19.978], [0.66, 5.771, 15.943], [0.818, 8.717, 24.292], [7.817, 5.912, 24.232], [0.384, 8.916, 16.557], [2.567, 4.619, 23.864], [7.816, 2.033, 22.766], [0.714, 1.722, 20.585], [2.564, 2.301, 18.56], [0.818, 2.033, 22.765], [6.067, 3.153, 22.47], [0.795, 7.169, 20.655], [4.313, 1.939, 20.694], [6.282, 7.038, 18.344], [6.07, 0.627, 22.284], [9.568, 4.618, 23.865], [0.815, 0.658, 24.236], [4.147, 10.064, 19.893], [5.7, 5.232, 15.193], [3.516, 1.745, 14.354], [2.619, 2.971, 12.433], [5.408, 1.76, 18.222], [6.332, 9.425, 15.609], [0.854, 9.535, 14.291], [1.362, 2.939, 14.792], [2.168, 4.693, 17.958], [6.564, 9.467, 19.389], [4.551, 9.335, 17.179], [9.552, 1.844, 13.734], [5.118, 7.633, 14.523], [1.926, 0.533, 12.788], [1.299, 4.742, 13.444], [0.383, 3.358, 18.532], [4.288, 5.5, 16.891], [6.632, 5.027, 19.507], [2.497, 0.073, 15.469], [2.626, 8.023, 15.546], [4.496, 4.484, 19.59], [2.678, 5.89, 20.025]]}, "notes_on_the_results": {"known_limit": "Where our DFT code holds a lanthanide's 4f shell in the core, it uses pslibrary's PAW files with an added f projector. That projector was set by agreement with VASP, so a repeat in VASP isn't wholly independent. "}, "run_times": ["melt and quench of 2 cells with the learned potential PET-MAD, 64 runs (165 atoms): 2,588 to 6,067 s each on 4 vCPUs (AMD EPYC, Intel Xeon).", "r²SCAN relaxation in our DFT code, 128 runs (165 atoms): 529 to 2,604 s each on 16 vCPUs (AMD EPYC, Intel Xeon).", "HSE06 single point in our DFT code, 4 runs (165 atoms): 817 to 1,322 s each on 16 vCPUs (AMD EPYC, Intel Xeon)."]}